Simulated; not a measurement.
{"series": "Crystals of Pb with 2 ligands bound by 1 P", "what_changes": "the ligands, or the crystal's form", "about": "These values are gathered from the members' own records, and the series may have further members that aren't given here. A pair of members is compared in the methods that have both. The methods disagree on it if two put it in opposite orders, each by more than any stated margin, and it's otherwise too close to tell if one is within that margin. Signs are counted likewise. A percentage is null where the mean size is within the margin. Agreement between methods doesn't show that they're right.", "quantities": [{"quantity": "the static energy of sublimation, in kJ/mol", "methods_and_checks": ["Plane-wave PAW DFT in VASP 6.6.1, at 520 eV, without spin–orbit coupling. rev-vdW-DF2 relaxed the crystal, with its cell and in its starting symmetry unless a mode at Γ proved clearly unstable, and the free molecule. r²SCAN-D4, r²SCAN+rVV10 and, in all but the dearest crystals, PBE0-D4 are single points on those structures. The compound is taken to stay this crystal and to evaporate whole: melting, other crystal forms, the loss of a ligand and decomposition weren't calculated, so a value doesn't show that it can be sublimed. In a check against measurements, rev-vdW-DF2 met our marks for enthalpies and temperatures, but missed our mark for changes between like compounds. They're mostly halides, carbonyls, cyclopentadienyls and β-diketonates, with no amide or alkoxide. Some vibrations, single points and gases' shapes were redone after its first scores. On 69 measured crystals the enthalpy's mean error was 13% in rev-vdW-DF2, 13% in r²SCAN-D4, 19% in r²SCAN+rVV10 and 11% in PBE0-D4, with biases of +8%, +3%, +17% and +3%. Part of that is the measurements', as two of one compound differ by 13% on average, in the 39 that have several. In rev-vdW-DF2 the change between 92 like pairs was off by 14 kJ/mol (81% of its mean size), with the right sign in 40 of the 53 changes of 10 kJ/mol or more. On 29, the kelvins at which a measured pressure is reached were off by 8%, 12%, 8% and 12%, in that order of methods, and the pressures by a mean 1.0, 1.6, 1.0 and 1.7 powers of ten. For the 16 metal-organics, hypothetical packings included, log10 of the calculated pressure over the measured one averaged +1.2, +1.9, +0.1 and +2.4, and 9 M(acac)3's entropies of sublimation were 12 to 20% too high, which r²SCAN+rVV10's high enthalpies offset. Hypothetical packings were off by 24% in 25 enthalpies and 15% in 6 temperatures, in rev-vdW-DF2. The worst temperature, ZrBr4's, was off by -44%."], "members": [{"member": "Pb(C12H20P)2 (C12H20P is CC(C)(C)c1ccc(C(C)(C)C)[p-]1) in P2_1/c, COD 7110554", "rev-vdW-DF2": 143.2, "r²SCAN-D4": 122.5, "r²SCAN+rVV10": 143.3, "PBE0-D4": 121.6}, {"member": "Pb(C14H24P)2 (C14H24P is Cc1c(C(C)(C)C)[p-]c(C(C)(C)C)c1C) in P2_1/c, COD 4086502", "rev-vdW-DF2": 156.2, "r²SCAN-D4": 135.1, "r²SCAN+rVV10": 158.4, "PBE0-D4": 129.2}], "agreement": {"margin": 2.0, "all methods": {"on_each_member's_sign": {"agree": 2, "disagree": 0}, "on_each_pair's_order": {"agree": 1, "disagree": 0}}, "r²SCAN-D4 against rev-vdW-DF2": {"on_each_member's_sign": {"agree": 2, "disagree": 0}, "on_each_pair's_order": {"agree": 1, "disagree": 0}, "mean_difference": -20.9, "mean_absolute_difference_as_percent_of_the_mean_size": 14.0, "mean_absolute_difference_in_changes_between_members_as_percent_of_their_mean_size": 3.1}, "r²SCAN+rVV10 against rev-vdW-DF2": {"on_each_member's_sign": {"agree": 2, "disagree": 0}, "on_each_pair's_order": {"agree": 1, "disagree": 0}, "mean_difference": 1.15, "mean_absolute_difference_as_percent_of_the_mean_size": 0.8, "mean_absolute_difference_in_changes_between_members_as_percent_of_their_mean_size": 16.2}, "PBE0-D4 against rev-vdW-DF2": {"on_each_member's_sign": {"agree": 2, "disagree": 0}, "on_each_pair's_order": {"agree": 1, "disagree": 0}, "mean_difference": -24.3, "mean_absolute_difference_as_percent_of_the_mean_size": 16.2, "mean_absolute_difference_in_changes_between_members_as_percent_of_their_mean_size": 41.5}}}]}